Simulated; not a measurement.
{"formula": "ZnAl2Te4", "space_group": "I-4", "property": "point defect", "of": {"defect": "Al vacancy", "site": ["Al", "2b", 0, 0, 0.5]}, "method": {"name": "r²SCAN+rVV10 supercell at one k-point, searched from several starting structures in PBEsol, corrected for its size, and set against HSE06's band edges", "program": "VASP 6.6.1, with our DFT code for the band edges and the permittivity, and pydefect 0.10.1 for the correction", "known_error": "This sort of defect wasn't checked systematically, but donors' levels deeper than 0.1 eV were 0.4 eV from measured ones on average, and anion vacancies' 0.6 eV, and localised holes were up to 0.8 eV too deep; formation energies were 0.5 eV off for Schottky and Frenkel pairs, nearly all in halides, and a like calculation of neutral oxygen vacancies was 0.8 eV off."}, "notes": ["Charges from +3 to −3 were calculated, in a supercell of 56 atoms whose images lie 12.0 Å apart. There, at one mean-value k-point, away from Γ, VASP relaxed 44 defect structures with PBEsol, and then, with r²SCAN+rVV10, the best at each charge that the defect held. A relaxation stops, often at its first step in the second functional, once it is predicted to gain under 4 meV more in the first or 8 meV in the second, and that gain is counted. One that runs out of steps may have up to 50 meV left. The size correction (after Kumagai and Oba) uses a static permittivity of 9.6 to 9.8 by axis. Of two sites it is on the one that is lowest at a charge of −3, by 0.09 eV in PBEsol. Its other charges were started only there, and on another site its levels may differ.", "The remaining notes are on the crystal's structure and ground state.", "The gap in r²SCAN+rVV10 is typically 20 to 30% too narrow, by our tests.", "With spin–orbit coupling a gap in r²SCAN+rVV10 is usually too narrow, so it needn't be nearer the real one than the gap without."], "caution": "Some of these results are doubtful; see the notes after them.", "structure": {"cell": {"a": 6, "c": 11.829}, "sites": [["Zn", "2a", 0, 0, 0], ["Al", "2b", 0, 0, 0.5], ["Al", "2c", 0, 0.5, 0.25], ["Te", "8g", 0.2349, 0.2617, 0.6328]], "relaxed_in": "r²SCAN+rVV10", "starting_structure": "a calculated one from the Materials Project"}, "values": {"host_band_gap_eV": 2.44, "stable_charges": [3, 2, 1, -1, -2, -3], "further_charges_may_be_stable": true, "transition_levels": [{"charges": "+3/+2", "above_valence_band_eV": 0.2, "below_conduction_band_eV": 2.24}, {"charges": "+2/+1", "above_valence_band_eV": 0.35, "below_conduction_band_eV": 2.09}, {"charges": "+1/-1", "above_valence_band_eV": 0.37, "below_conduction_band_eV": 2.08}, {"charges": "-1/-2", "above_valence_band_eV": null, "below_conduction_band_eV": null}, {"charges": "-2/-3", "above_valence_band_eV": 1.62, "below_conduction_band_eV": 0.82, "kind": "hole localised at the defect"}], "formation_energy_with_fermi_level_at_valence_band_top_eV": {"+3": 1.46, "+2": 1.65, "+1": 2.0, "0": 2.51, "-1": 2.74, "-2": 3.9, "-3": 5.52}, "formation_energy_with_fermi_level_in_mid_gap_eV": 1.45, "growth_for_these_energies": {"favours_the_defect": "most", "chemical_potentials_from_elements_at_0_K_eV": {"Al": -1.4}, "in_equilibrium_with": ["elemental Te", "solid ZnTe from the Materials Project"]}, "opposite_growth": {"chemical_potentials_from_elements_at_0_K_eV": {"Al": 0.0}, "in_equilibrium_with": ["elemental Al"], "adds_to_formation_energy_eV": 1.4}, "unpaired_electrons": {"+3": 0, "+2": 1, "+1": 0, "-1": 2, "-2": 1, "-3": 0}, "capture_of_a_carrier": {"charge_before": -2, "captures": "electron", "zero_phonon_line_eV": 0.82, "relaxation_energy_eV": 0.22, "mean_phonon_energy_meV": 25, "huang_rhys_factor": 8.8, "classical_barrier_to_nonradiative_capture_eV": 0.42, "emission_peak_if_radiative_eV": 0.61, "emission_width_at_300_K_eV": 0.26}}, "ground_state": {"method": "r²SCAN+rVV10", "program": "our DFT code", "energy_above_hull_meV_per_atom": 0, "magnetic_order": "none"}, "notes_on_the_results": {"notes": ["Aligned by the mean electrostatic potential, HSE06's valence-band top lies 0.26 eV below r²SCAN+rVV10's, and its conduction-band bottom 0.15 eV above r²SCAN+rVV10's, whose gap is 2.04 eV with the supercell's settings. These values leave out spin–orbit coupling, which narrows the ground state's gap by 0.27 eV. Unless it is said below, a deep level stays put while those edges move, so its depth changes by that edge's shift.", "The level (+1/−1) takes more than one electron at once (negative U), and there the charge 0 lies 0.14 eV higher. The level (−1/−2) isn't settled, since if the localised hole comes out too deep, it comes out too near the valence band. The crossing (−1/−3) doesn't depend on that, and lies 1.39 eV above the valence-band top. At the level (−2/−3) the hole is localised on a pair of Te that were 4.10 Å apart. Its energy is taken from the orbital that it empties, in the distorted cell with that orbital filled, since r²SCAN would spread it out, and moves with the valence-band top from r²SCAN to HSE06.", "At a charge of −3, its 4 nearest Te (at first 2.63 Å away) move about 0.15 Å inwards. At a charge of −1, with two unpaired electrons and 74% of the atoms' spin on four Te, its 4 nearest Te (at first 2.63 Å away) move by 0.1 to 0.4 Å inwards. At a charge of +1, one Te atom nearby moves 1.9 Å towards the site, and then has 2 Te at 2.86 to 2.92 Å and 1 Al at 2.95 Å. At a charge of +2, with one unpaired electron and 83% of the atoms' spin on four Te, one Te atom nearby moves 2.6 Å, into the empty site, and then has 3 Te at 2.89 to 2.92 Å. At a charge of +3, one Te atom nearby moves 2.4 Å, into the empty site, and then has 3 Te at 2.84 to 2.88 Å. At a charge of −2 the defect has the localised hole. It is shared by two Te, which close from 4.10 to 3.76 Å and hold 38% and 34% of its orbital.", "At a charge of −2 the defect can capture an electron from the conduction-band bottom, which frees 0.82 eV. The atoms then move, by 4.5 amu^½ Å in mass-weighted distance, and give 0.22 eV to phonons, so the emission peaks at 0.61 eV. Of that relaxation, 0.03 eV is the correction for the cell's size, mostly for the ions' polarisation beyond it. The motion and its forces are only those within the cell. By the forces that set off that motion, the phonons' mean energy is 25 meV, and so the Huang–Rhys factor is 8.8. That makes the band 0.17 eV wide at half its height in the cold, and 0.26 eV at 300 K. The two states' parabolas cross 0.42 eV up, which is the classical barrier to capture without light. Any error in HSE06's gap passes into these energies. Stiff modes rule the phonons' mean energy, so the Huang–Rhys factor is a lower bound. In our tests in GaN, this method's emission peaks were 0.15 to 0.9 eV too low.", "At a charge of −1 or above, the vacancy's holes can bond the anions around it in many ways. So further starting structures brought those anions together, or moved one towards the empty site. The most promising new structures, if any, were also relaxed in r²SCAN+rVV10, and count where it finds them clearly lower. A still lower one isn't ruled out. That near the valence-band top, and at so high a charge, (+3/+2) may not lie in the gap at all, given the error of the correction for the cell's size.", "With the Fermi level at the conduction-band bottom, Zn on Al's site and a distant vacancy of Zn together cost 1.4 eV less, so there this vacancy may turn into such a pair. A separate search, for the crystal's neutral vacancies, which our DFT code relaxed from a learned potential's guesses, found this defect lower, with a formation energy at the valence-band top of 1.40 eV at a charge of 0, though perhaps on another site. So a stable charge or a level may be missing or wrong here.", "These numbers aren't settled, and are only for information. Counted from the valence-band top, the runs put the level (−1/−2) at 1.16 eV.", "With the Fermi level less than 0.60 eV below the conduction-band bottom its energy is below zero, so it would form until it had pushed the Fermi level back.", "The size correction reaches 1.9 eV, so the energy at a charge of −3 is less sure. The level (+3/+2) lies inside r²SCAN's own valence band, and would leave the gap if it moved with that edge to HSE06's. The charges +2 and −2 are stable by 0.23 eV at most, which is within this method's error, so they may not all be stable. Each charge's spin was chosen at a k-point that splits degenerate levels, and in PBEsol unless another came close there, so a higher one may be the true one. At a charge of +2 and +3 it has in effect become Te on Al's site beside a vacancy of Te. No barrier to that change was calculated, so a plain vacancy may persist, with other levels. Only the nearest neighbours are listed, so longer bonds may be left out. HSE06 often makes so wide a gap too narrow, by a few tenths of an eV or, in the widest, by over 2 eV, so levels may lie further from one edge or both than is given, and one just inside the true gap may be missed. The edges' error also passes into the formation energies of charged states, and of those with a shallow or localised carrier."]}, "run_times": {"this_property": ["Our DFT code, r²SCAN single point, 2 runs (7 atoms): 8 s (4×4×4 k-mesh) and 13 s (200 k-points) on 4 vCPUs (AMD EPYC).", "Our DFT code, r²SCAN single point with band energies, 3 runs (7 atoms): from 8 s (5×5×5 k-mesh, bands at 4 k-points) to 15 s (4×4×4 k-mesh, bands at 62 k-points) on 4 vCPUs (AMD EPYC), summing to 37 s.", "Our DFT code, HSE06 single point with band energies (7 atoms, 4×4×4 k-mesh, bands at 2 k-points): 48 s on 16 vCPUs (AMD EPYC).", "Our DFT code, r²SCAN DFPT Γ-point phonons, permittivity and Born charges with their ground state (7 atoms, 75 k-points, 7×7×7 k-mesh for the density and further k-points of its own for the field's response): 44 s on 16 vCPUs (AMD EPYC).", "pydefect, finite-size charge corrections, 57 runs: 2 to 6 s each on 4 vCPUs, summing to 3.0 min.", "Its runs, timed or not, include those on the perfect crystal, and any on an element, but not those behind its hull of competing phases."]}}